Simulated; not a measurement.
{"formula": "BaGe2Br6", "space_group": "C2/m", "property": "effective masses", "method": {"name": "r²SCAN+rVV10 without spin–orbit coupling or phonons, as the bare bands' conductivity masses, averaged over each edge's carriers at 300 K", "program": "The DFT code and BoltzTraP2 26.3.1", "known_error": "In our tests against HSE06 with spin–orbit coupling, r²SCAN's mean masses were 8% off for the electrons of 12 semiconductors and 13% off for the holes of nine, which were mostly too light."}, "notes": ["The layers lie in the ab plane.", "A carrier's mass is the harmonic mean over directions.", "The distance to the next band is the least at one k-point, among the states within 0.1 eV of the edge.", "Values are capped at 50 mₑ. A heavier mass is only rough, and the interpolation's noise can make it far too light.", "Coordinates of k are in the reciprocal axes of the conventional cell.", "The remaining notes are on the crystal's structure and ground state.", "The gap of a halide in r²SCAN+rVV10 is typically 25 to 35% too narrow, by our tests."], "values": {"electron_mass_mₑ": 0.28, "electron_masses_by_direction_mₑ": {"along b": 0.094, "along a": 4.1, "normal to the ab plane": "over 50"}, "electron_mass_within_layers_mₑ": 0.18, "electron_density_of_states_mass_mₑ": 2.7, "effective_density_of_conduction_states_at_300_K_per_cm3": 1.1e+20, "conduction_bottom_at": "near k = (0, 0.5, 0)", "distance_to_the_next_conduction_band_eV": 0.18, "hole_mass_mₑ": 0.39, "hole_masses_by_direction_mₑ": {"along b": 0.13, "at 3° from the normal to the ab plane": 41, "at 3° from a": 46}, "hole_mass_within_layers_mₑ": 0.26, "hole_density_of_states_mass_mₑ": 4.3, "effective_density_of_valence_states_at_300_K_per_cm3": 2.2e+20, "valence_top_at": "near k = (0.05, 0.51, 0.45)", "distance_to_the_next_valence_band_eV": 0.03}, "structure": {"cell": {"a": 12.714, "b": 5.544, "c": 10.123, "beta": 122.12}, "sites": [["Ba", "2a", 0, 0, 0], ["Ge", "4i", 0.2018, 0, 0.6749], ["Br", "4i", 0.01, 0, 0.6835], ["Br", "4i", 0.2807, 0, 0.3304], ["Br", "4i", 0.3435, 0, 0.9761]], "relaxed_in": "r²SCAN+rVV10", "starting_structure": "a calculated one from the Alexandria database"}, "ground_state": {"method": "r²SCAN+rVV10", "program": "dft", "energy_above_hull_meV_per_atom": 46, "magnetic_order": "none"}, "notes_on_the_results": {"notes": ["The conduction band comes within 0.02 eV of its bottom at a point near k = (0.05, 0.51, 0.45) too.", "Electrons, whose edge lies at a point near k = (0, 0.5, 0): 0.094 mₑ along b, 4.12 along a and 85 normal to the ab plane, with a harmonic mean of 0.28. Within the layers the mass runs from 0.094 mₑ along b to 4.12 along a, with a harmonic mean of 0.18. Their band comes within 0.02 eV of that edge at a point near k = (0.05, 0.51, 0.45), where the gap counts as direct. Their density-of-states mass, with all bands and valleys, is 2.67 mₑ. At the edge's own wavevector, the next band lies 0.24 eV higher. Among the states within 0.1 eV of the edge, that vertical distance falls to about 0.18 eV."]}, "run_times": {"this_property": ["r²SCAN+rVV10 single point with band energies, 6 runs (9 atoms, 30 k-points): from 4 s (bands at 57 k-points) to 17 s (bands at 264 k-points) on 16 vCPUs (Intel Xeon), summing to 61 s.", "r²SCAN+rVV10 single point with band energies (9 atoms, 30 k-points, bands at 1 k-point): 4 s on 4 vCPUs (AMD EPYC).", "BoltzTraP2, band interpolation and Boltzmann transport (9 atoms, 4 bands, 593 irreducible k-points): 26 s on 4 vCPUs (AMD EPYC).", "Together these used 18 vCPU-minutes."]}}